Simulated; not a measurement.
{"formula": "Sb2Te3", "space_group": "C2/m", "property": "point defect", "of": {"defect": "Sn on Sb's site", "site": ["Sb", "4i", 0.0185, 0, 0.2855]}, "method": {"name": "r²SCAN+rVV10 supercell at one k-point, searched from several starting structures in PBEsol, corrected for its size, and set against HSE06's band edges", "program": "VASP 6.6.1, with our DFT code for the band edges and the permittivity, and pydefect 0.10.1 for the correction", "known_error": "Twenty donors' levels were 0.15 eV from measured ones on average, but the seven deeper than 0.1 eV were 0.4 off and the worst 1.4; formation energies were 0.5 eV off for Schottky and Frenkel pairs, nearly all in halides, and a like calculation of neutral oxygen vacancies was 0.8 eV off."}, "notes": ["Charges from +1 to −1 were calculated, in a supercell of 50 atoms whose images lie 10.2 Å apart. There, at one mean-value k-point, away from Γ, VASP relaxed eight defect structures with PBEsol, and then, with r²SCAN+rVV10, the best at each charge that the defect held. A relaxation stops, often at its first step in the second functional, once it is predicted to gain under 4 meV more in the first or 8 meV in the second, and that gain is counted. One that runs out of steps may have up to 50 meV left. The size correction (after Kumagai and Oba) uses a static permittivity of 17 to 183 by axis, from our DFT code's perturbation theory with r²SCAN. That functional gives this crystal a direct gap of only 0.43 eV, so the permittivity is a rough one, from a coarse k-mesh that avoids the points of high symmetry. Of two sites it is on the one that is lowest at a charge of −1, by 0.02 eV in PBEsol. Its other charges were started only there, and on another site its levels may differ.", "The remaining notes are on the crystal's structure and ground state.", "Without spin–orbit coupling, a narrow gap in r²SCAN+rVV10 of a compound of Sb, Te, Hg or Tl can be too wide as well as too narrow.", "With spin–orbit coupling a gap in r²SCAN+rVV10 is usually too narrow, so it needn't be nearer the real one than the gap without."], "caution": "Some of these results are doubtful; see the notes after them.", "structure": {"cell": {"a": 15.457, "b": 4.247, "c": 10.175, "beta": 95.4}, "sites": [["Sb", "4i", 0.0185, 0, 0.2855], ["Sb", "4i", 0.2352, 0, 0.6837], ["Te", "4i", 0.1698, 0, 0.1454], ["Te", "4i", 0.3638, 0, 0.5035], ["Te", "4i", 0.427, 0, 0.1381]], "relaxed_in": "r²SCAN+rVV10", "starting_structure": "a calculated one from the Materials Project"}, "values": {"host_band_gap_eV": 0.52, "stable_charges": [1, -1], "further_charges_may_be_stable": true, "transition_levels": [{"charges": "+1/-1", "above_valence_band_eV": 0.09, "below_conduction_band_eV": 0.43}], "formation_energy_with_fermi_level_at_valence_band_top_eV": {"+1": 0.66, "-1": 0.82}, "formation_energy_with_fermi_level_in_mid_gap_eV": 0.57, "growth_for_these_energies": {"favours_the_defect": "most", "chemical_potentials_from_elements_at_0_K_eV": {"Sn": -1.11, "Sb": -0.24}, "in_equilibrium_with": ["elemental Te", "solid SnSb₆Te₁₀ (structure by analogy)"]}}, "ground_state": {"method": "r²SCAN+rVV10", "program": "our DFT code", "energy_above_hull_meV_per_atom": 35, "magnetic_order": "none"}, "notes_on_the_results": {"notes": ["Aligned by the mean electrostatic potential, HSE06's valence-band top lies 0.12 eV below r²SCAN+rVV10's, and its conduction-band bottom 0.09 eV above r²SCAN+rVV10's, whose gap is 0.30 eV with the supercell's settings. These values leave out spin–orbit coupling, which narrows the ground state's gap by 0.11 eV. Unless it is said below, a deep level stays put while those edges move, so its depth changes by that edge's shift.", "The level (+1/−1) takes more than one electron at once, but there the charge 0 lies 0.08 eV higher by a hydrogen-like estimate, so near that a negative U isn't shown.", "At a charge of −1, it has 5 Te at 2.95 to 3.44 Å, where Sb had 5 Te at 2.85 to 3.42 Å, and lies 0.3 Å off the site. At a charge of +1, it has 5 Te at 2.90 to 3.43 Å, where Sb had 5 Te at 2.85 to 3.42 Å.", "These energies put the crystal 5 meV per atom above its competing phases of other formulas, which is within the functional's error, so it is taken as level with them, which narrows the chemical potentials' range or fixes them.", "The level (+1/−1) lies so near the valence-band top that the charge +1 may not be stable. Only the nearest neighbours are listed, so longer bonds may be left out.", "The remaining notes are on the crystal's structure and ground state.", "The crystal lies 35 meV per atom above another structure of this formula, a measured one (COD 9007590) in space group R-3m, whose strongest bonds, judged by their lengths, form layers."]}, "run_times": {"this_property": ["Our DFT code, r²SCAN single point, 2 runs (10 atoms): 9 s (36 k-points) and 16 s (120 k-points) on 4 vCPUs (AMD EPYC).", "Our DFT code, r²SCAN single point with band energies, 4 runs (10 atoms, 81 k-points): from 7 s (bands at 68 k-points) to 13 s (bands at 132 k-points) on 16 vCPUs (AMD EPYC), summing to 39 s.", "Our DFT code, r²SCAN single point with band energies, 3 runs (10 atoms): from 7 s (60 k-points, bands at 4 k-points) to 18 s (81 k-points, bands at 30 k-points) on 4 vCPUs (AMD EPYC), summing to 38 s.", "Our DFT code, HSE06 single point with band energies (10 atoms, 60 k-points, bands at 11 k-points): 5.7 min on 16 vCPUs (AMD EPYC).", "Our DFT code, r²SCAN DFPT permittivity and Born charges with their ground state (10 atoms, 30 k-points): 2.9 min on 16 vCPUs (AMD EPYC).", "Our DFT code, r²SCAN DFPT Γ-point phonons with their ground state (10 atoms, 30 k-points): 6.9 min on 16 vCPUs (AMD EPYC).", "pydefect, finite-size charge corrections, 7 runs: 2 to 3 s each on 4 vCPUs, summing to 16 s.", "Its runs, timed or not, include those on the perfect crystal, and any on an element, but not those behind its hull of competing phases."]}}